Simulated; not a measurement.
{"title": "H₂O forming from OH and a neighbouring OH, on bare bixbyite In₂O₃(111) (after 2 HCl)", "sort": "an anion's removal by a neighbour's proton", "process": "chemical etching, by neutral molecules or atoms in a vacuum, with no ions, light or solvent", "equation": "*OH + *OH → *O + H₂O(g)", "notation": "A star marks an atom that is bound to the rest of the solid, a dot a dangling bond, and (g) one molecule or atom in the gas.", "surface": "bare bixbyite In₂O₃(111). The surface had already been through *In + *O + HCl(g) → *In–Cl + *O–H. Then came *In + *O + HCl(g) → *In–Cl + *O–H. Each earlier step gave the lowest such product that a search found, whatever its barrier. Their halogens were then tried in other places nearby, which gave no form over 0.1 eV lower.", "series": [{"series": "An anion takes a neighbour's proton and leaves (the earlier steps: 2 × HCl)", "what_changes": "the surface and its site", "here": "bare bixbyite In₂O₃(111); OH"}], "method": {"slab": "The slab was cut from the bulk crystal, with 3 trilayers, of which the lowest is held. Its back is bare and relaxed. For this record DFT relaxed all but the 40 held atoms of the slab's 124 (In₄₈H₂O₇₂Cl₂), in a periodic cell of 14.32 by 14.32 Å at 120° (1.78 nm²) that is 22.5 Å high. The cell's sides and the held atoms' places were set beforehand, with our DFT code, another plane-wave PAW code.", "dft": "Plane-wave PAW DFT in VASP 6.6.1, with a cutoff of 500 eV, the Γ point alone, Gaussian smearing of 0.01 eV and a dipole correction. Each gas is one molecule in a box, at the same cutoff. The PAW datasets are VASP's Cl_h, H_GW, In_d and O_GW_new, whose projectors are applied in real space on slabs. Structures were converged on r²SCAN+rVV10's own forces, to 0.03 eV/Å unless a doubt says otherwise, by our optimiser, in which a learned potential only chooses the next point. Each energy is then a single point from a fresh start, with its total moment held at a whole number. Where a closed shell on a slab had orbitals that polarise easily, or a narrow gap, a start with opposed moments was tried too, and a triplet if that won, if the gap was narrow or, in r²SCAN+rVV10, if one atom had filled and empty levels close together. A molecule with a small gap was tried at other total moments. Other methods began from r²SCAN+rVV10's moments, and on a slab kept an open shell's total. The lowest state is given, and that search can miss a lower one. The values in HSE06-D3(BJ), rev-vdW-DF2 and RPBE are such single points on r²SCAN+rVV10's structures, and not those methods' own minima or saddles. RPBE has no dispersion term, so can put a state that dispersion binds, as it does a large adsorbed molecule, far too high. Short launches in RPBE start each run, seed its spins, and print the charges of r²SCAN+rVV10's orbitals, which they then hold still. Their energies and forces, of which VASP can warn, aren't used. HSE06's exact exchange is on VASP's coarser grid (PRECFOCK = Fast), which by an estimate puts about 1% of such cases off by 0.02 to 0.05 eV, or over 10% of a small value.", "search": "Paths were searched with the potential PET-MAD (PET-MAD-S 1.6, learned from r²SCAN without spin), with D3(BJ) added. From 2 choices of reacting atoms it relaxed 97 poses with the bonds half made, tried to climb from 3 of them to saddles, and drove the bonds from 10 other starts, and found 12 paths, repeats included. 5 of the lowest paths were then tried in DFT. The record gives the lowest, preferring those without side reactions. Each saddle has a negative curvature in DFT, and was followed down on both sides. A lower path, or another reaction altogether, may exist. Beside those counts, a second search from 22 new starts, with another learned potential, offered DFT two further paths. The path that is given came from it. The lowest product was also sought by a second search, from new starts.", "zero_point_terms": "They are harmonic, from the vibrations of 20 atoms at and around the reacting bonds, with all the others held. DFT's are from central differences of 0.03 Å, which soften the turning of an X–H, so that a free H₂'s or HF's reads up to about 200i cm⁻¹. "}, "known_errors": ["This sort of step hasn't been checked against measurements. Where 17 saddles from the same search were set against experiments, mostly for small molecules on silicon and metals, r²SCAN+rVV10's energy from the gas was off by 0.38 eV on average (70% of their mean size), and too low in 16. These checks, and any counts of repeated searches, are from calculations in our DFT code, another code. The quickest 26 of 28 steps that were searched afresh in both codes had the same sort of outcome, though in one a search found only a part of the path. Their r²SCAN+rVV10 barriers and other energies differed by a mean 0.018 eV (under 2%), and by at most 0.05 eV but for two reaction energies (0.13 and 0.28 eV), whose searches probably found different products. The other 2 weren't compared.", "In a random 44 steps with a whole barrier, a harder search from another seed moved that by a mean 0.04 eV (3%), and lowered no highest saddle by over 0.05 eV, but in two it found only a barrier 0.3 or 0.5 eV (5 or 48%) higher. Of eight with a partial or stray path, it lowered one by 1.05 eV (75% of those barriers' mean). Of 11 with no barrier, it gave a saddle in one. ", "Energies are electronic ones, extrapolated to no smearing, with no zero-point, thermal or entropy terms and no spin–orbit coupling. They hold for this slab and coverage, and the slab's size wasn't varied for this case.", "A surface that earlier steps prepared may not be in its lowest form. "], "reacting_bonds": {"mechanism_searched": "A proton moves from OH to OH, which leaves as H₂O.", "site_and_mechanism": "directly", "bonds_to_form": ["O120–H122"], "bonds_to_break": ["O118–H122"], "bonds_free_to_break_or_stay": ["O120–In93", "O120–In100", "O120–In108"]}, "outcome": "One saddle was found on the path. The step's largest rise is from the surface before the step to the products apart. The path's end is barely a minimum, and would hardly last.", "values": [{"quantity": "barrier", "definition": "The energy of the saddle less that of the surface before the step.", "eV": {"r²SCAN+rVV10": 1.52, "HSE06-D3(BJ)": 1.51, "rev-vdW-DF2": 1.37, "RPBE": 1.36}, "agreement": "The slab's 3 methods with dispersion span 0.15 eV, or 10% of r²SCAN+rVV10's value.", "zero_point_term_to_add_eV": {"r²SCAN+rVV10": -0.08}}, {"quantity": "reverse barrier", "definition": "The energy of the saddle less that of the path's end.", "eV": {"r²SCAN+rVV10": 0.01, "HSE06-D3(BJ)": 0.02, "rev-vdW-DF2": 0.02, "RPBE": 0.04}, "agreement": "The slab's 3 methods with dispersion span 0.01 eV.", "zero_point_term_to_add_eV": {"r²SCAN+rVV10": -0.06}}, {"quantity": "largest rise", "definition": "Each method's own largest rise from one state to a later one, between the reactants and the products, among the states that it calculated. In r²SCAN+rVV10 it's from the surface before the step to the products apart. In r²SCAN+rVV10 its surface after the step lies 0.62 eV above the lowest product found, so a better way to the gas may need up to that much less.", "eV": {"r²SCAN+rVV10": 2.86, "HSE06-D3(BJ)": 2.66, "rev-vdW-DF2": 2.48, "RPBE": 1.91}, "agreement": "The slab's 3 methods with dispersion span 0.38 eV, or 13% of r²SCAN+rVV10's value.", "zero_point_term_to_add_eV": {"r²SCAN+rVV10": -0.09}}, {"quantity": "reaction energy", "definition": "The energy of the products apart less that of the surface before the step. It's negative where the step releases energy. The surface after was relaxed from this path's end, and may not be in its lowest form.", "eV": {"r²SCAN+rVV10": 2.86, "HSE06-D3(BJ)": 2.66, "rev-vdW-DF2": 2.48, "RPBE": 1.91}, "agreement": "The slab's 3 methods with dispersion agree on the sign, and span 0.38 eV, or 13% of r²SCAN+rVV10's value. RPBE, without dispersion, has the same sign as r²SCAN+rVV10.", "zero_point_term_to_add_eV": {"r²SCAN+rVV10": -0.09}}, {"quantity": "reaction energy to the lowest product found", "definition": "The same equation's energy, to the lowest product of a separate search over sites and conformers, which a learned potential proposed and DFT relaxed. No path to that product was calculated. This case's series take this value. Its route or site: directly. In it In95 is bonded to O114, O117, O82, O85, O72 and Cl121; In100 is bonded to O120, O119, O81, O83, O82 and Cl121; In103 is bonded to O88, O115, O85, O83, Cl121 and Cl123; O120 is bonded to In108, In100 and In93. The lowest product also has In95–Cl121, In99–Cl123, In100–Cl121 and In103–Cl123 formed, and In99–Cl121, In101–Cl123 and In108–Cl123 parted, which its energy includes.", "eV": {"r²SCAN+rVV10": 2.24, "HSE06-D3(BJ)": 2.07, "rev-vdW-DF2": 1.94, "RPBE": 1.48}, "agreement": "The slab's 3 methods with dispersion agree on the sign, and span 0.30 eV, or 13% of r²SCAN+rVV10's value. RPBE, without dispersion, has the same sign as r²SCAN+rVV10."}, {"quantity": "reaction energy before anything leaves", "definition": "The energy of the path's end less that of the surface before the step.", "eV": {"r²SCAN+rVV10": 1.51, "HSE06-D3(BJ)": 1.49, "rev-vdW-DF2": 1.35, "RPBE": 1.32}, "agreement": "The slab's 3 methods with dispersion agree on the sign, and span 0.16 eV, or 11% of r²SCAN+rVV10's value. RPBE, without dispersion, has the same sign as r²SCAN+rVV10.", "zero_point_term_to_add_eV": {"r²SCAN+rVV10": -0.01}}, {"quantity": "desorption energy of what leaves", "definition": "The energy of the products apart less that of the path's end. It includes the surface's relaxation afterwards, and no barrier to it was searched for. In r²SCAN+rVV10 its surface after the step lies 0.62 eV above the lowest product found, so a better way to the gas may need up to that much less.", "eV": {"r²SCAN+rVV10": 1.35, "HSE06-D3(BJ)": 1.16, "rev-vdW-DF2": 1.13, "RPBE": 0.59}, "agreement": "The slab's 3 methods with dispersion agree on the sign, and span 0.22 eV, or 16% of r²SCAN+rVV10's value. RPBE, without dispersion, has the same sign as r²SCAN+rVV10.", "zero_point_term_to_add_eV": {"r²SCAN+rVV10": -0.07}}], "rate_constants": {"about": "log₁₀ of rates in s⁻¹ over one saddle at one site, by harmonic transition-state theory. Each takes its method's energies, and r²SCAN+rVV10's quantum vibrations of the atoms that the zero-point terms cover, with those under 50 cm⁻¹ raised to that. The spread is that of the methods with dispersion. It isn't the whole error, since tunnelling, other paths, anharmonic motion and the other atoms' entropy are left out. None is given where a barrier is too low for the theory, or from a molecule that the method binds by under 3kT. They haven't been checked against measurements, and aren't rates of growth or etching.", "tables": [{"of": "From the surface before the step over the saddle. The products lie above this saddle, so the whole step can be far slower.", "rates": [{"celsius": 25, "log10_per_second": {"r²SCAN+rVV10": -11.5, "HSE06-D3(BJ)": -11.4, "rev-vdW-DF2": -8.9, "RPBE": -8.8}, "spread_in_decades": 2.6}, {"celsius": 250, "log10_per_second": {"r²SCAN+rVV10": -0.9, "HSE06-D3(BJ)": -0.9, "rev-vdW-DF2": 0.5, "RPBE": 0.6}, "spread_in_decades": 1.4}, {"celsius": 600, "log10_per_second": {"r²SCAN+rVV10": 4.6, "HSE06-D3(BJ)": 4.7, "rev-vdW-DF2": 5.5, "RPBE": 5.5}, "spread_in_decades": 0.9}]}]}, "states": {"about": "All of these are r²SCAN+rVV10's, unless a key names another method. An atom's number is its place in the cell, and a bonded neighbour is any atom within about 1.3 times the sum of the covalent radii, which at a saddle can be a mere contact. Energies count from the surface before the step, with any arriving gas far away. An imaginary wavenumber is from DFT's curvature along a direction that the optimiser's model gave, so its size is roughly a lower limit. Stiff vibrations are the harmonic ones above 1300 cm⁻¹, of the atoms around the reacting bonds alone. A slab's gap and edges are those of the whole thin slab at its k-points, surface states and underside included, so they aren't the material's own. Where a molecule has no bound empty level, its LUMO is a state of its box. The dipole is the whole cell's, and is positive where its positive end is on top. Bader's charges are from VASP's smooth valence density, in basins that critic2 found, and in tests lay up to 0.23 e from those of our DFT code (about 6% of Si's, and 10% of H's). ", "in_order": [{"state": "the surface before the step", "is": "a minimum", "energy_eV": 0.0, "lengths_Å": {"O120–H122": 3.55, "O118–H122": 0.97, "O120–In93": 2.38, "O120–In100": 2.27, "O120–In108": 2.29}, "stiff_vibrations_per_cm": [3778, 3780], "bonded_neighbours_Å": {"In93": "O113 2.11, O116 2.13, O84 2.21, O81 2.22, O74 2.24, O120 2.38", "In100": "O119 2.13, O83 2.15, O82 2.17, O81 2.17, O118 2.27, O120 2.27", "In108": "O87 2.13, O84 2.14, O117 2.15, O82 2.25, O120 2.29, Cl123 2.62", "O118": "H122 0.97, In100 2.27, In103 2.31, In95 2.35", "O120": "H124 0.97, In100 2.27, In108 2.29, In93 2.38", "H122": "O118 0.97"}, "bader_charges_e": {"In93": 1.93, "In100": 1.94, "In108": 1.91, "O118": -1.32, "O120": -1.32, "H122": 0.66}, "gap_eV": {"r²SCAN+rVV10": 1.41, "HSE06-D3(BJ)": 2.39}, "band_edges_from_the_vacuum_eV": {"r²SCAN+rVV10": {"highest_filled": -6.45, "lowest_empty": -5.04}, "HSE06-D3(BJ)": {"highest_filled": -7.17, "lowest_empty": -4.79}}, "dipole_e_Å": 0.03}, {"state": "the path's start", "is": "a minimum", "energy_eV": 0.0, "lengths_Å": {"O120–H122": 3.55, "O118–H122": 0.97, "O120–In93": 2.39, "O120–In100": 2.27, "O120–In108": 2.29}}, {"state": "the saddle", "is": "a saddle", "energy_eV": 1.52, "lengths_Å": {"O120–H122": 1.1, "O118–H122": 1.43, "O120–In93": 3.81, "O120–In100": 2.48, "O120–In108": 2.37}, "angles_deg": {"O118–H122–O120": 152, "In93–O120–H122": 137, "In100–O120–H122": 68, "In108–O120–H122": 113}, "imaginary_wavenumber_per_cm": 313, "stiff_vibrations_per_cm": [1398, 1805, 3779], "bonded_neighbours_Å": {"In93": "O113 2.09, O116 2.09, O74 2.16, O84 2.18, O81 2.20", "In100": "O83 2.11, O119 2.13, O82 2.16, O81 2.17, O118 2.19, O120 2.48", "In108": "O87 2.11, O117 2.13, O84 2.15, O82 2.20, O120 2.37, Cl123 2.59", "O118": "In95 2.19, In100 2.19, In103 2.25", "O120": "H124 0.97, H122 1.10, In108 2.37, In100 2.48", "H122": "O120 1.10"}, "bader_charges_e": {"In93": 1.87, "In100": 1.9, "In108": 1.91, "O118": -1.26, "O120": -1.33, "H122": 0.65}, "gap_eV": {"r²SCAN+rVV10": 1.41, "HSE06-D3(BJ)": 2.38}, "dipole_e_Å": -0.14}, {"state": "the path's end", "is": "a minimum", "energy_eV": 1.51, "lengths_Å": {"O120–H122": 1.03, "O118–H122": 1.64, "O120–In93": 3.79, "O120–In100": 2.56, "O120–In108": 2.4}, "stiff_vibrations_per_cm": [1577, 2604, 3779], "bonded_neighbours_Å": {"In93": "O113 2.09, O116 2.09, O74 2.16, O84 2.18, O81 2.20", "In100": "O83 2.11, O119 2.13, O118 2.17, O82 2.17, O81 2.18, O120 2.56", "In108": "O87 2.10, O117 2.13, O84 2.15, O82 2.19, O120 2.40, Cl123 2.59", "O118": "In100 2.17, In95 2.18, In103 2.23", "O120": "H124 0.97, H122 1.03, In108 2.40, In100 2.56", "H122": "O120 1.03"}, "bader_charges_e": {"In93": 1.87, "In100": 1.89, "In108": 1.91, "O118": -1.26, "O120": -1.35, "H122": 0.68}, "gap_eV": {"r²SCAN+rVV10": 1.4, "HSE06-D3(BJ)": 2.37}, "dipole_e_Å": -0.09}, {"state": "the surface after the step", "is": "a minimum", "bonded_neighbours_Å": {"In93": "O113 2.08, O116 2.10, O74 2.16, O84 2.19, O81 2.20", "In100": "O83 2.11, O118 2.11, O119 2.12, O82 2.16, O81 2.22", "In108": "O87 2.08, O117 2.13, O84 2.15, O82 2.15, Cl123 2.47", "O118": "In100 2.11, In95 2.15, In103 2.16"}, "bader_charges_e": {"In93": 1.87, "In100": 1.85, "In108": 1.83, "O118": -1.21}, "gap_eV": {"r²SCAN+rVV10": 1.39, "HSE06-D3(BJ)": 2.35}, "band_edges_from_the_vacuum_eV": {"r²SCAN+rVV10": {"highest_filled": -6.92, "lowest_empty": -5.53}, "HSE06-D3(BJ)": {"highest_filled": -7.64, "lowest_empty": -5.28}}, "dipole_e_Å": -0.45, "other_bonds_since_the_reactants": "In101–Cl123 parted"}, {"state": "the leaving gas", "is": "a molecule of H₂O", "lengths_Å": {"O120–H122": 0.96}, "stiff_vibrations_per_cm": [1637, 3787, 3889], "bonded_neighbours_Å": {"O120": "H122 0.96, H124 0.96", "H122": "O120 0.96"}, "bader_charges_e": {"O120": -1.25, "H122": 0.63}, "homo_lumo_gap_eV": {"r²SCAN+rVV10": 7.19, "HSE06-D3(BJ)": 7.96}}]}, "structures": {"about": "Positions in Å of the reacting groups and the atoms that hold them, with the vacuum along +z. The minima and saddles are r²SCAN+rVV10's. The slab is periodic in its plane, so two bonded atoms may be printed a cell apart.", "the path's start": "O74 -3.25 12.38 10.55; O81 -5.49 13.28 11.89; O82 -7.15 10.54 12.01; O83 -8.88 13.28 11.97; O84 -3.91 10.20 12.13; O87 -5.21 7.47 12.20; In93 -3.69 12.31 12.75; In95 -8.94 9.49 12.80; In100 -7.18 12.46 13.00; In103 -10.61 12.59 13.12; In108 -5.60 9.34 13.12; O113 -1.84 11.59 13.46; O116 -3.51 14.24 13.63; O117 -7.41 8.30 13.65; O118 -8.87 11.43 14.10; O119 -7.11 14.37 13.95; O120 -5.47 11.42 14.08; H122 -8.88 11.36 15.07; Cl123 -3.95 8.28 14.85; H124 -5.37 11.50 15.04", "the saddle": "O74 -3.22 12.38 10.50; O81 -5.45 13.21 11.93; O82 -7.06 10.52 11.96; O83 -8.93 13.34 11.90; O84 -3.97 10.30 12.24; O87 -5.18 7.47 12.20; In93 -3.53 12.40 12.64; In95 -8.96 9.54 12.85; In100 -7.27 12.48 12.86; In103 -10.54 12.54 13.22; In108 -5.65 9.30 13.13; O113 -1.79 11.61 13.47; O116 -3.48 14.25 13.62; O117 -7.44 8.24 13.60; O118 -8.77 11.38 14.01; O119 -7.11 14.34 13.89; O120 -6.44 10.96 14.64; H122 -7.53 11.05 14.64; Cl123 -3.92 8.40 14.84; H124 -6.08 11.10 15.53", "the path's end": "O74 -3.22 12.38 10.50; O81 -5.46 13.21 11.94; O82 -7.05 10.52 11.97; O83 -8.93 13.35 11.89; O84 -3.96 10.30 12.24; O87 -5.18 7.46 12.19; In93 -3.53 12.40 12.64; In95 -8.96 9.55 12.86; In100 -7.29 12.48 12.87; In103 -10.54 12.54 13.22; In108 -5.64 9.29 13.11; O113 -1.79 11.60 13.48; O116 -3.48 14.25 13.62; O117 -7.44 8.25 13.60; O118 -8.79 11.40 14.00; O119 -7.11 14.34 13.89; O120 -6.36 10.94 14.70; H122 -7.39 11.00 14.75; Cl123 -3.94 8.39 14.84; H124 -5.99 11.01 15.59"}, "run_times": ["search for the lowest product with the learned potential PET-MAD and D3(BJ), 3 runs (122 to 124 atoms): 229 to 427 s each on 16 vCPUs (AMD EPYC).", "r²SCAN+rVV10 relaxation in VASP, with the learned potential PET-MAD choosing the steps (120 atoms): 1,173 s on 16 vCPUs (AMD EPYC).", "r²SCAN+rVV10 single point in VASP, after a rough start in RPBE, 16 runs (120 to 124 atoms): 397 to 5,282 s each on 32 vCPUs (AMD EPYC, Intel Xeon).", "r²SCAN+rVV10 relaxation of a molecule in VASP, with the learned potential PET-MAD choosing the steps, 2 runs (2 to 3 atoms): 57 to 78 s each on 8 vCPUs (AMD EPYC, Intel Xeon).", "r²SCAN+rVV10 single point of a molecule in VASP, after a rough start in RPBE, 2 runs (2 to 3 atoms): 72 to 91 s each on 8 vCPUs (AMD EPYC, Intel Xeon).", "r²SCAN+rVV10 relaxation in VASP, with the learned potential PET-MAD choosing the steps, 11 runs (121 to 124 atoms): 497 to 1,776 s each on 32 vCPUs (AMD EPYC, Intel Xeon).", "relaxations with the learned potential PET-MAD and D3(BJ), 3 runs (121 to 124 atoms): 128 to 511 s each on 8 vCPUs (AMD EPYC, Intel Xeon).", "search for the step's paths with the learned potential PET-MAD and D3(BJ) (124 atoms): 3,158 s on 16 vCPUs (AMD EPYC).", "starts for a second search with the learned potential PET-MAD and D3(BJ) (124 atoms): 217 s on 8 vCPUs (Intel Xeon).", "searches for saddles and their ends with a learned potential, and not DFT (124 atoms): 12 s on one shared H100.", "single points on a second search's paths with the learned potential PET-MAD and D3(BJ) (124 atoms): 57 s on 4 vCPUs (Intel Xeon).", "r²SCAN+rVV10 search for saddles and their ends in VASP, with the learned potential PET-MAD choosing the steps (124 atoms): 10,838 s on 32 vCPUs (AMD EPYC).", "first guesses at the step's saddles with the learned potential PET-MAD and D3(BJ) (124 atoms): 410 s on 16 vCPUs (AMD EPYC).", "relaxations with a learned potential, and not DFT (121 atoms): 12 s on one shared H100.", "checks of the proposed structures with the learned potential PET-MAD and D3(BJ) (124 atoms): 43 s on 8 vCPUs (Intel Xeon).", "rev-vdW-DF2 single point in VASP, after a rough start in RPBE, 5 runs (121 to 124 atoms): 345 to 709 s each on 16 vCPUs (AMD EPYC, Intel Xeon).", "RPBE single point in VASP, after a rough start in RPBE, 5 runs (121 to 124 atoms): 287 to 603 s each on 16 vCPUs (AMD EPYC, Intel Xeon).", "HSE06-D3(BJ) single point in VASP, after a rough start in RPBE, 5 runs (121 to 124 atoms): 1,281 to 1,950 s each on 32 vCPUs (AMD EPYC).", "rev-vdW-DF2 single point of a molecule in VASP, after a rough start in RPBE (3 atoms): 39 s on 8 vCPUs (AMD EPYC).", "RPBE single point of a molecule in VASP, after a rough start in RPBE (3 atoms): 22 s on 8 vCPUs (AMD EPYC).", "HSE06-D3(BJ) single point of a molecule in VASP, after a rough start in RPBE (3 atoms): 25 s on 8 vCPUs (AMD EPYC).", "r²SCAN+rVV10 force constants by finite differences in VASP, 4 runs (121 to 124 atoms): 15,922 to 28,890 s each on 32 vCPUs (AMD EPYC, Intel Xeon).", "r²SCAN+rVV10 force constants by finite differences in VASP (3 atoms): 379 s on 8 vCPUs (AMD EPYC)."]}